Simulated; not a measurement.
{"formula": "Na3Si17", "space_group": "Fd-3m", "property": "relaxed structure and ground state", "method": {"name": "B3LYP", "program": "dft", "in_general": "The crystal is relaxed with density functional theory in a plane-wave PAW code, using B3LYP, a hybrid functional that was fitted to molecules, with a fifth of exact exchange, with spin. DFT starts from a learned potential's guess (PET-MAD or PET-OMat) where that lies near the starting structure, and from the starting structure too where the guess goes far. A few collinear magnetic orders are tried wherever a moment survives, and the relaxation keeps the starting symmetry unless such an order lowers it. All this is at 0 K, for perfectly ordered crystals, without zero-point energy, spin–orbit coupling, a Hubbard U or long-range dispersion forces. Here r²SCAN relaxes each crystal first and searches its magnetic orders. B3LYP then relaxes it again on a coarser k-mesh, and its energy is corrected to the usual mesh by the change that r²SCAN shows between the two. In HSE06, where we tested it, that leaves an error of about 2 meV per atom in an insulator, and up to 20 in a metal. Where both functionals give a crystal no moments and a gap of over 0.15 eV, and r²SCAN shows that the coarser mesh displaces its structure, that is corrected in the same way."}, "notes": ["B3LYP began from r²SCAN's result, and ran on a coarser k-mesh. Its energy is corrected to the usual mesh by the change that r²SCAN shows between the two, which in a metal leaves it uncertain by 5 to 20 meV per atom."], "structure": {"origin_choice": 2, "cell": {"a": 14.89}, "sites": [["Na", "8a", 0.125, 0.125, 0.125], ["Na", "16d", 0.5, 0.5, 0.5], ["Si", "8b", 0.375, 0.375, 0.375], ["Si", "32e", 0.2825, 0.2825, 0.2825], ["Si", "96g", 0.0672, 0.0672, 0.8708]], "relaxed_in": "B3LYP", "starting_structure": "a measured one from the Crystallography Open Database", "before_relaxation": {"space_group": "Fd-3m", "origin_choice": 2, "cell": {"a": 14.716}, "sites": [["Na", "8a", 0.125, 0.125, 0.125], ["Na", "16d", 0.5, 0.5, 0.5], ["Si", "8b", 0.375, 0.375, 0.375], ["Si", "32e", 0.282, 0.282, 0.282], ["Si", "96g", 0.0674, 0.0674, 0.8712]]}}, "values": {"volume_Å3_per_atom": 20.63, "density_g_per_cm3": 2.2, "formation_energy_eV_per_atom": 0.069, "band_gap_eV": 0.0, "magnetic_order": "none"}, "measured": ["Measured at an unlisted temperature: a = 14.716 Å (Stefanoski et al., Crystal Growth & Design, 2013; COD 4507227). The relaxed volume is 3.6% larger. In the measured cell, the relaxed fractional coordinates put every atom within 0.02 Å of its measured place."], "notes_on_the_results": {"notes": ["Relaxed Na₃Si₁₇: space group Fd-3m, 40 atoms in the primitive cell, 20.63 Å³ per atom, 2.20 g/cm³", "Neighbours: Na1 has 28 Si (12 at 3.98, 12 at 4.05 and 4 at 4.06 Å). Na2 has 20 Si (2 at 3.22, 6 at 3.31 and 12 at 3.41 Å). Si1 has 4 Si at 2.39 Å and 4 Na at 3.22 Å. Si2 has 4 Si (1 at 2.39 and 3 at 2.40 Å) and 3 Na at 3.31 Å. Si3 has 4 Si (2 at 2.39, 1 at 2.40 and 1 at 2.43 Å) and 2 Na at 3.41 Å [2 more Na at 3.98 to 4.05 Å].", "Formation energy: 0.069 eV per atom, from bcc Na (space group Im-3m) and Si (space group Fd-3m).", "Magnetism: no moments.", "r²SCAN had relaxed the crystal to 19.92 Å³ per atom.", "Band gap (B3LYP): none, so it is a metal."]}, "run_times": {"this_calculation": ["The learned potential PET-MAD, first guess at the structure, which DFT may not use (40 atoms): 10 s on 4 vCPUs (Intel Xeon).", "r²SCAN single point, 2 runs (40 atoms, 16 k-points): 12 s and 22 s (spin-polarised) on 4 vCPUs.", "r²SCAN single point, 3 runs (40 atoms): from 8 s (4×4×4 k-mesh, light settings) to 17 s (4×4×4 k-mesh, spin-polarised, light settings) on 16 vCPUs, summing to 34 s.", "r²SCAN relaxation, 2 runs (40 atoms): 9 s (4×4×4 k-mesh, 5 steps) and 14 s (5×5×5 k-mesh, 3 steps) on 16 vCPUs (AMD EPYC).", "B3LYP relaxation (40 atoms, 16 k-points, 5 steps): 8.4 min on 16 vCPUs (AMD EPYC).", "Together these used 2.6 vCPU-hours."]}}